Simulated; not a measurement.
{"formula": "RbLiPuS3", "space_group": "P2_1/m", "property": "effective masses", "method": {"name": "r²SCAN+rVV10 without spin–orbit coupling or phonons, as the bare bands' conductivity masses, averaged over each edge's carriers at 300 K", "program": "The DFT code and BoltzTraP2 26.3.1", "known_error": "We have no test on magnets or on bands as narrow as its electrons', whose masses depend strongly on the functional, and whose real carriers often hop as small polarons."}, "notes": ["A carrier's mass is the harmonic mean over directions.", "The distance to the next band is the least at one k-point, among the states within 0.1 eV of the edge.", "A density-of-states mass is that of one band with both spins which would hold as many carriers.", "The moments are held in their order, which a real crystal may have lost at 300 K. Another order, even of nearly the same energy, can halve or double a heavy mass.", "Values are capped at 50 mₑ. A heavier mass is only rough, and the interpolation's noise can make it far too light.", "In reality an actinide's 5f bands are much changed by spin–orbit coupling and by correlation, which are left out, so the figures for any edge that is made of them are only a rough guide.", "Coordinates of k are in the reciprocal axes of the conventional cell.", "The remaining notes are on the crystal's structure and ground state.", "A partly filled 5f shell has several states in r²SCAN, and a calculation can end in one that is up to 0.1 eV per atom above the lowest, with another gap and another ranking of the magnetic orders.", "r²SCAN puts the filled 5f levels of plutonium too high and the empty ones too low, so the real gap may be much wider than r²SCAN's.", "r²SCAN+rVV10 can choose the wrong magnetic order, or give one to a crystal that really has none."], "caution": "Some of these results are doubtful; see the notes after them.", "structure": {"cell": {"a": 8.735, "b": 4.108, "c": 9.198, "beta": 107.5}, "sites": [["Rb", "2e", 0.2122, 0.25, 0.2578], ["Li", "2e", 0.0789, 0.25, 0.5952], ["Pu", "2e", 0.6802, 0.25, 0.1538], ["S", "2e", 0.1288, 0.25, 0.8674], ["S", "2e", 0.5288, 0.25, 0.8461], ["S", "2e", 0.7979, 0.25, 0.4497]], "relaxed_in": "r²SCAN+rVV10", "starting_structure": "a calculated one from the Alexandria database"}, "values": {"electron_mass_mₑ": 14, "electron_masses_by_direction_mₑ": {"along b": 7.3, "at 5° from [101]": 14, "at 2° from [10−1]": "over 50"}, "electron_density_of_states_mass_mₑ": 11, "effective_density_of_conduction_states_at_300_K_per_cm3": 8.6e+20, "conduction_bottom_at": "zone-boundary point k = (0, 0.5, 0)", "distance_to_the_next_conduction_band_of_its_spin_eV": 0.0, "distance_to_the_conduction_bottom_of_the_other_spin_eV": 1.25, "hole_mass_mₑ": 1.1, "hole_masses_by_direction_mₑ": {"along b": 0.39, "at 2° from [101]": 8.2, "at 5° from [10−1]": "over 50"}, "hole_density_of_states_mass_mₑ": 2.1, "effective_density_of_valence_states_at_300_K_per_cm3": 7.9e+19, "valence_top_at": "zone-boundary point k = (0.5, 0, 0)", "distance_to_the_next_valence_band_of_its_spin_eV": 0.02, "distance_to_the_valence_top_of_the_other_spin_eV": 0.62}, "ground_state": {"method": "r²SCAN+rVV10", "program": "dft", "energy_above_hull_meV_per_atom": 29, "magnetic_order": "ferromagnetic", "kind_of_order_is_decided_in_this_method": false}, "notes_on_the_results": {"notes": ["Electrons, whose edge lies at the zone-boundary point k = (0, 0.5, 0): 7.33 mₑ along b, 13.7 at 5° from [101] and 110 at 2° from [10−1], with a harmonic mean of 13.7. Their density-of-states mass, that of one band with both spins which would hold as many carriers as all their valleys do, is 10.6 mₑ. Two bands of one spin meet at the edge, to within 5 meV. The other spin's edge lies about 1.25 eV higher.", "Holes, whose edge lies at the zone-boundary point k = (0.5, 0, 0): 0.39 mₑ along b, 8.25 at 2° from [101] and 76 at 5° from [10−1], with a harmonic mean of 1.10. Their density-of-states mass, that of one band with both spins which would hold as many carriers as all their valleys do, is 2.14 mₑ. At the edge's own wavevector, the next band of its spin lies 0.25 eV lower. Among the states within 0.1 eV of the edge, that vertical distance falls to about 0.02 eV. The other spin's edge lies about 0.62 eV lower.", "The gap of these bands, 0.56 eV, is well under HSE06's, 1.74, so their edges may be other states than the real ones, or have other shapes.", "The remaining notes are on the crystal's structure and ground state.", "The crystal lies 29 meV per atom above another structure of this formula, one from OQMD in space group Cmcm.", "The ground state's moments on plutonium are the spins alone, without the orbital moments that spin–orbit coupling brings. The real moments on plutonium, and their order, may be quite different, or they may vanish.", "The magnetic order is undecided, since the lowest states are too close to rank with confidence."]}, "run_times": {"this_property": ["r²SCAN+rVV10 single point with band energies, 7 runs (12 atoms, 120 k-points, spin-polarised): from 47 s (bands at 258 k-points) to 2.4 min (bands at 251 k-points) on 16 vCPUs, summing to 10 min.", "BoltzTraP2, band interpolation and Boltzmann transport (12 atoms, 11 bands, 810 irreducible k-points): 38 s on 4 vCPUs (AMD EPYC).", "Together these used 2.8 vCPU-hours."]}}